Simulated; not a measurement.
{"reaction": "ZnEt2(NMe3) → ZnEt2 + NMe3", "what": "Loss of NMe3 from diethyl(trimethylamine)zinc as a neutral molecule, in the gas", "ligands": {"Et": "ethyl", "NMe3": "trimethylamine"}, "about": "Each species is calculated as one uncharged molecule in vacuum, in its lowest form found, whatever its form in a real solid, liquid or vapour. Molecules are chosen to fill series, and some have never been made.", "series": ["Loss of L from ZnEt2L as a neutral molecule, in the gas", "Loss of NMe3 from Zn(NMe3)Z2 as a neutral molecule, in the gas"], "method": {"program": "The DFT code, in Gaussian basis sets, with all electrons and scalar relativity (X2C).", "structures": "Shapes, conformers and spins were searched with the learned potential OrbMol-v2. The lowest few of each spin were then relaxed in PBE0-D3(BJ), which also gave the harmonic vibrations. That used x2c-TZVPPall on C and H, and the energies' basis on other atoms.", "energies": "Single points on those structures, each with a search for lower electronic states, in x2c-TZVPPall (quadruple zeta from K on) with added diffuse functions, and with no counterpoise correction. Open shells are unrestricted, and so is a singlet where that lowers it. Each species has the spin that is lowest in ωB97M-V, which is the main method. ωB97M(2) is a double hybrid.", "CCSD(T)": "On restricted Hartree–Fock orbitals, in x2c-TZVPPall, plus MP2's change on going to x2c-QZVPPall with added diffuse functions. Hf to Hg instead have cc-pwCVTZ-PP and cc-pwCVQZ-PP, with core potentials. The valence is correlated, with any shells just under it, and the rest is frozen. It isn't extrapolated to a complete basis.", "thermal_terms": "An ideal gas at 1 bar, of rigid rotors with PBE0-D3(BJ)'s unscaled harmonic vibrations. The entropy of modes under about 100 cm⁻¹ is damped by Grimme's formula. Only one conformer counts, so entropies and free energies of floppy molecules are rough. All the methods share these terms, and the spin–orbit shift.", "charges_and_bond_orders": "Intrinsic charges and spin populations come from the DFT code's own form of intrinsic atomic orbitals, and bond orders are Wiberg–Mayer indices in similar orbitals.", "spin_orbit_coupling": "Only degenerate radicals' first-order lowering is counted, from their PBE0 orbitals, or for a free atom from the DFT code's built-in PBE atom."}, "check_against_measurements": "This reaction counts as unchecked, as the check had too few cases like it. On 25 measured binding enthalpies of neutral ligands (mostly CO on transition metals, and amines and ethers on group 13), ωB97M-V is off by a mean of 13 kJ/mol (12%), and misses the marks that were set beforehand.", "check_of_the_search": "Of 139 random reactions that were searched again, with 2.5 times the effort and other random starts, 0 of 263 species and 2 of 32 saddles came out over 4 kJ/mol lower. The largest fall in a barrier was 41 kJ/mol (13%). The reaction enthalpies moved by a mean of 0.1 kJ/mol (0.04%). That leaves out 1 whose repeat hadn't ended.", "products_less_reactants": {"enthalpy_at_298_K_kJ_per_mol": {"ωB97M-V": 42.3, "PBE0-D3(BJ)": 38.6, "r²SCAN-D4": 42.4, "ωB97M(2)": 44.3, "CCSD(T)": 50.0}, "agreement": "The 5 values agree on its sign. They span 11 kJ/mol, or 27% of ωB97M-V's.", "its_parts_kJ_per_mol": {"ωB97M-V electronic energy": 48.2, "spin–orbit shift": 0.0, "PBE0-D3(BJ) zero-point energy": -4.5, "heating to 298 K": -1.4}, "PBE0-D3(BJ)_entropy_at_298_K_J_per_mol_K": 160, "ωB97M-V_Gibbs_energy_at_1_bar_kJ_per_mol": {"298 K": -5, "500 K": -40, "700 K": -74}, "D3(BJ)_dispersion's_part_of_PBE0's_value_kJ_per_mol": 19.1}, "the_broken_bond_in_PBE0-D3(BJ)": {"ligand": "NMe3", "distances_Å": {"Zn–N": 2.379}, "bond_order": 0.08, "relaxed_force_constant_N_per_m": 24, "ligand's_intrinsic_charge_e": 0.03, "ligand's_Bader_charge_e": 0.06, "electronic_energy_to_part_the_unrelaxed_fragments_kJ_per_mol": 57, "their_relaxation_afterwards_kJ_per_mol": {"the rest": -12, "the ligand": -1}}, "ceilings_on_the_rate": {"method": "A rough ceiling, as no path was searched: the equilibrium constant, times the rate at which the two products would rejoin if every collision of hard spheres 5 Å across did so, and at most kT/h. A barrier to rejoining, a change of spin or the need to line up makes the real rate lower, perhaps by powers of ten. It's the forward rate alone, in the high-pressure limit, so a small molecule at a reactor's pressure can be far slower, and a surface far faster. The rates aren't checked against measurements, and an error of 10 kJ/mol changes one 8-fold at 300 °C. The methods share their entropies, whose error can be tenfold too, and isn't in the spread.", "200 °C": {"log10_of_the_rate_per_s": {"ωB97M-V": 13.0, "PBE0-D3(BJ)": 13.0, "r²SCAN-D4": 13.0, "ωB97M(2)": 13.0, "CCSD(T)": 12.8}, "spread_across_methods_in_powers_of_ten": 0.2, "at the cap that kT/h sets": ["ωB97M-V", "PBE0-D3(BJ)", "r²SCAN-D4", "ωB97M(2)"]}, "300 °C": "In every method it's at the cap that kT/h sets, 10^13.1 per s, so the energies don't limit it.", "400 °C": "In every method it's at the cap that kT/h sets, 10^13.1 per s, so the energies don't limit it."}, "species": [{"species": "ZnEt2(NMe3)", "name": "diethyl(trimethylamine)zinc", "formula": "C7H19NZn", "spin": "singlet", "starts_relaxed": {"by the learned potential": 48, "by DFT, until clearly higher": 3}, "in_PBE0-D3(BJ)": {"bonds_to_the_centre": [{"ligand": "Et", "count": 2, "distances_Å": {"Zn–C": 1.964}, "bond_order": 0.51, "relaxed_force_constant_N_per_m": 196, "ligand's_intrinsic_charge_e": -0.61}, {"ligand": "NMe3", "count": 1, "distances_Å": {"Zn–N": 2.379}, "bond_order": 0.08, "relaxed_force_constant_N_per_m": 24, "ligand's_intrinsic_charge_e": 0.03}], "angles_degrees": {"C–Zn–C": [159], "C–Zn–N": [100]}, "centre's_charge_e": {"intrinsic": 1.2, "Bader": 0.84}, "dipole_moment_D": 3.57, "highest_filled_level_eV": -5.94, "orbital_gap_eV": 5.56, "zero_point_energy_kJ_per_mol": 658.3, "entropy_at_298_K_J_per_mol_K": 504, "strongest_harmonic_infrared_bands_[cm⁻¹,km/mol]": [[1503, 89], [2986, 228], [3005, 132], [3016, 122], [3097, 93]], "atoms_Å": "Zn 0.000 0.000 0.000; C 1.901 -1.177 -1.936; C 1.480 0.140 -1.285; H 2.726 -1.053 -2.646; H 2.227 -1.910 -1.193; H 1.075 -1.637 -2.484; H 1.200 0.860 -2.063; H 2.344 0.589 -0.778; C -1.617 -2.313 0.888; C -1.440 -0.806 1.066; H -2.431 -2.719 1.500; H -1.841 -2.573 -0.150; H -0.711 -2.862 1.157; H -1.258 -0.584 2.125; H -2.380 -0.296 0.826; C -1.328 2.575 1.356; N -0.005 2.209 0.881; C 0.465 3.162 -0.110; C 0.930 2.123 1.990; H -1.326 3.566 1.836; H -1.680 1.836 2.074; H -2.026 2.598 0.518; H 1.444 2.857 -0.479; H -0.226 3.187 -0.953; H 0.542 4.177 0.308; H 0.579 1.381 2.709; H 1.910 1.815 1.622; H 1.039 3.087 2.509"}}, {"species": "ZnEt2", "name": "diethylzinc (DEZ)", "formula": "C4H10Zn", "spin": "singlet", "starts_relaxed": {"by the learned potential": 32, "by DFT, until clearly higher": 2}, "in_PBE0-D3(BJ)": {"bonds_to_the_centre": [{"ligand": "Et", "count": 2, "distances_Å": {"Zn–C": 1.941}, "bond_order": 0.54, "relaxed_force_constant_N_per_m": 216, "ligand's_intrinsic_charge_e": -0.57}], "angles_degrees": {"C–Zn–C": [179]}, "centre's_charge_e": {"intrinsic": 1.14, "Bader": 0.8}, "dipole_moment_D": 0.19, "highest_filled_level_eV": -6.54, "orbital_gap_eV": 6.18, "zero_point_energy_kJ_per_mol": 337.9, "entropy_at_298_K_J_per_mol_K": 377, "strongest_harmonic_infrared_bands_[cm⁻¹,km/mol]": [[576, 42], [637, 30], [3025, 164], [3084, 71], [3103, 85]], "atoms_Å": "Zn 0.000 0.000 0.000; C -0.057 -0.096 -2.931; C 0.087 0.854 -1.741; H -0.003 0.433 -3.888; H 0.727 -0.857 -2.943; H -1.013 -0.626 -2.916; H -0.689 1.626 -1.784; H 1.038 1.394 -1.808; C -1.222 -1.904 1.866; C -0.102 -0.873 1.731; H -1.123 -2.713 1.138; H -1.236 -2.369 2.857; H -2.208 -1.458 1.711; H -0.213 -0.099 2.498; H 0.866 -1.345 1.932"}}, {"species": "NMe3", "name": "trimethylamine", "formula": "C3H9N", "smiles": "CN(C)C", "spin": "singlet"}], "run_times": ["search over shapes, conformers and spins, with the learned potential OrbMol-v2, 3 runs (13 to 28 atoms): 18 to 287 s each on 4 vCPUs (AMD EPYC).", "PBE0-D3(BJ) relaxations and vibrations, in the DFT code (28 atoms): 254 s on 16 vCPUs (AMD EPYC).", "single points in four functionals, with PBE0's charges and bond orders, in the DFT code (28 atoms): 128 s on 16 vCPUs (AMD EPYC).", "PBE0-D3(BJ) relaxations and vibrations, in the DFT code, 2 runs (13 to 15 atoms): 19 to 100 s each on 4 vCPUs (AMD EPYC).", "single points in four functionals, with PBE0's charges and bond orders, in the DFT code, 2 runs (13 to 15 atoms): 40 to 84 s each on 4 vCPUs (AMD EPYC).", "CCSD(T) in a triple-zeta basis, and MP2 in a quadruple-zeta one, in the DFT code (28 atoms): 38 s on one H200.", "CCSD(T) in a triple-zeta basis, and MP2 in a quadruple-zeta one, in the DFT code (15 atoms): 62 s on 16 vCPUs (AMD EPYC).", "CCSD(T) in a triple-zeta basis, and MP2 in a quadruple-zeta one, in the DFT code (13 atoms): 22 s on 8 vCPUs (AMD EPYC).", "PBE0-D3(BJ) single points of the two unrelaxed fragments, in the DFT code (15 atoms): 10 s on 8 vCPUs (AMD EPYC)."]}